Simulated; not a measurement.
{"formula": "CoO2H", "space_group": "R-3m", "property": "effective masses", "method": {"name": "r²SCAN+U without spin–orbit coupling or phonons, as the bare bands' conductivity masses, averaged over each edge's carriers at 300 K", "program": "The DFT code and BoltzTraP2 26.3.1", "known_error": "We have no test on the edges of a gap that may lie between d levels, whose masses depend strongly on the functional and the U."}, "notes": ["A carrier's mass is the harmonic mean over directions.", "The distance to the next band is the least at one k-point, among the states within 0.1 eV of the edge.", "Coordinates of k are in the reciprocal axes of the conventional cell.", "The remaining notes are on the crystal's structure and ground state.", "A real form can lie above another if it is made at high pressure or temperature. DFT can also misrank two forms, as r²SCAN puts rutile above anatase, and hcp Co above bcc.", "In a compound of low-spin Fe, Co or Ni without moments, the gap in r²SCAN+U can be too wide as well as too narrow."], "caution": "The crystal's structure or ground state is in some doubt; see the notes after the results.", "structure": {"cell": {"a": 2.849, "c": 12.951}, "sites": [["Co", "3a", 0, 0, 0], ["O", "6c", 0, 0, 0.4074], ["H", "3b", 0, 0, 0.5]], "relaxed_in": "r²SCAN+U (U = 2.3 eV on Co)", "starting_structure": "a calculated one from the Materials Project"}, "values": {"electron_mass_mₑ": 1.4, "electron_masses_by_direction_mₑ": {"in the ab plane": 1.4, "along c": 1.3}, "electron_density_of_states_mass_mₑ": 4.5, "effective_density_of_conduction_states_at_300_K_per_cm3": 2.4e+20, "conduction_bottom_at": "near k = (0, 0.29, 0.97)", "distance_to_the_next_conduction_band_eV": 0.88, "hole_mass_mₑ": 2.9, "hole_masses_by_direction_mₑ": {"in the ab plane": 3.0, "along c": 2.7}, "hole_density_of_states_mass_mₑ": 9.7, "effective_density_of_valence_states_at_300_K_per_cm3": 7.6e+20, "valence_top_at": "near k = (0, 0.15, 1.33)", "distance_to_the_next_valence_band_eV": 0.52}, "ground_state": {"method": "r²SCAN+U", "program": "dft", "energy_above_hull_meV_per_atom": 8, "magnetic_order": "none"}, "notes_on_the_results": {"notes": ["The remaining notes are on the crystal's structure and ground state.", "The crystal lies 8 meV per atom above another structure of this formula, one from our own calculations in space group P2_1/m."]}, "run_times": {"this_property": ["r²SCAN+U single point with band energies, 6 runs (4 atoms, 1,323 k-points): from 6 s (bands at 213 k-points) to 11 s (bands at 262 k-points) on 4 vCPUs (AMD EPYC), summing to 44 s.", "BoltzTraP2, band interpolation and Boltzmann transport (4 atoms, 2 bands, 711 irreducible k-points): 20 s on 4 vCPUs (AMD EPYC).", "Together these used 4.3 vCPU-minutes."]}}